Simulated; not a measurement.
{"formula": "Pd2PtZn6", "space_group": "C2/c", "property": "Bader charges", "method": {"name": "r²SCAN, with Bader's analysis of the density", "program": "our DFT code", "known_error": "In our tests on over 100 crystals, our DFT code's and VASP's mean charges of an element differed by 0.01 e in the median, and by about 0.3 e at most, in perchlorates, where our DFT code's match a calculation with all the electrons."}, "notes": ["Sites are numbered by element in the order of the structure's list, and are given only where an element's atoms differ by 0.05 e or more.", "A Bader charge is not an oxidation state: in a salt it's usually smaller, and in an alloy it also counts how the atoms share the space.", "Our own script averages the atoms' charges, and gives any maximum of the density on a bond between two like atoms of a non-metal or metalloid to those atoms.", "Electrons between the atoms, as in an electride, count as an atom's unless the density has a maximum there.", "The values leave out spin–orbit coupling."], "values": {"mean_charges_e": {"Pd": -0.59, "Pt": -0.98, "Zn": 0.36}, "charges_of_unlike_sites_e": {"Zn1": 0.34, "Zn2": 0.41, "Zn3": 0.34}, "mean_basin_volumes_Å3": {"Pd": 17.3, "Pt": 19.8, "Zn": 12.0}}, "structure": {"cell": {"a": 12.391, "b": 8.927, "c": 4.623, "beta": 98.98}, "sites": [["Pd", "8f", 0.1682, 0.124, 0.0815], ["Pt", "4e", 0, 0.3724, 0.25], ["Zn", "8f", 0.0565, 0.1239, 0.5254], ["Zn", "8f", 0.1105, 0.375, 0.8067], ["Zn", "8f", 0.2219, 0.3742, 0.3596]], "relaxed_in": "r²SCAN", "starting_structure": "a calculated one from the Alexandria database"}, "ground_state": {"method": "r²SCAN", "program": "our DFT code", "energy_above_hull_meV_per_atom": 13, "magnetic_order": "none"}, "run_times": {"this_property": ["Our DFT code, r²SCAN single point with Bader charges (18 atoms, 384 k-points): 28 s on 16 vCPUs (AMD EPYC)."]}}